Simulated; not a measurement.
{"formula": "KLiBe2F6", "space_group": "C2/c", "property": "orbital make-up of the electronic states", "method": {"name": "r²SCAN, with Löwdin's projections of the states", "program": "our DFT code", "known_error": "In our tests on 61 crystals, our DFT code and VASP agreed within 0.05 eV on a centre and 1 point on a share nine times in ten, but another choice of orbitals often changes a share by 10 to 60% of itself, and typically moves a centre by 0.1 eV, or by 0.3 for an early metal's d and 0.7 for a metal's p."}, "notes": ["Our DFT code projects the states on free atoms' orbitals, made orthogonal by Löwdin's method, and our own script averages over energy, so counts and shares are approximate.", "A shell's centre is the mean energy of the middle 80% of its filled states, over all its element's atoms, and its marks are the means around their 10% and 90% points. Its count includes its share of the bonds, so a formally empty shell has one too.", "What a shell has below the lowest energy that is counted, as in the 2s bands of N, O and F, is left out, so its count can be short.", "Energies are from the valence-band top, and states are counted down to −12 eV, or −17 for K 3p. A shell may have gaps between its marks, so its centre is a mean and needn't be a level. Weight in a distant band can pull a mark far out, and the centre too.", "The shares of the highest filled and the lowest empty state are means over any states that are degenerate with them. Those within 0.3 eV can differ, since a flatter band nearby can outweigh that state.", "The remaining notes are on the crystal's structure and ground state.", "The gap of a halide in r²SCAN is typically 25 to 35% too narrow, by our tests."], "caution": "Some of these results are doubtful; see the notes after them.", "structure": {"cell": {"a": 9.553, "b": 9.298, "c": 5.124, "beta": 103.49}, "sites": [["K", "4e", 0, 0.199, 0.25], ["Li", "4e", 0, 0.5852, 0.25], ["Be", "8f", 0.2192, 0.0854, 0.8041], ["F", "8f", 0.1177, 0.4319, 0.1248], ["F", "8f", 0.1556, 0.2336, 0.74], ["F", "8f", 0.1585, 0.0116, 0.0371]], "relaxed_in": "r²SCAN", "starting_structure": "a calculated one from the Alexandria database"}, "values": {"filled_shells": {"K 3p": {"electrons_per_atom": 6.0, "centre_eV": -8.95, "lower_mark_eV": -9.0, "upper_mark_eV": -8.9}, "F 2p": {"electrons_per_atom": 5.7, "centre_eV": -1.7, "lower_mark_eV": -3.8, "upper_mark_eV": -0.3}}, "shares_within_0.3_eV_of_the_valence_band_top_percent": {"F 2p": 99, "the rest": 1}, "shares_within_0.3_eV_of_the_conduction_band_bottom_percent": {"F 2p": 1, "the rest": 99}, "shares_of_the_highest_filled_state_percent": {"F 2p": 99, "the rest": 1}, "shares_of_the_lowest_empty_state_percent": {"the rest": 100}}, "ground_state": {"method": "r²SCAN", "program": "our DFT code", "energy_above_hull_meV_per_atom": 14, "magnetic_order": "none"}, "notes_on_the_results": {"notes": ["The highest energy at which K 3p holds most of the states is −8.89 eV, and the next band begins 3.70 eV above that.", "The rest of the states lies in shells that aren't named, such as most elements' outer s, or in no orbital, as between the atoms. At the conduction-band bottom it is so large that the named shells are a poor description. Most metals' empty p shells aren't projected on, so their neighbours' counts and shares take in part of that weight."]}, "run_times": {"this_property": ["Our DFT code, r²SCAN single point with density of states (20 atoms, 80 k-points, 891-point k-mesh for the density of states): 19 s on 16 vCPUs (AMD EPYC)."]}}